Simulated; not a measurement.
{"formula": "Cu5ZnAl2", "space_group": "I4/mmm", "property": "electric field gradients and quadrupole couplings", "method": {"name": "r²SCAN", "program": "dft", "known_error": "In our tests on 74 crystals, 83 quadrupole couplings of various elements lay typically 10% from the measured ones, and within 25% four times in five, though small ones can be far off."}, "notes": ["The gradients are for atoms at rest. Vzz is the tensor's principal value of largest size. A coupling is the size of eQVzz/h, for the isotope's tabulated quadrupole moment Q (Stone, IAEA, INDC(NDS)-0833, 2021). A site's number counts its element's sites in the structure's order."], "caution": "Some of these results are doubtful; see the notes after them.", "values": {"sites": {"Cu1": {"Vzz_1e21_V_per_m2": 0.64, "asymmetry": 0.0, "Vzz_axis": "along c (towards a neighbouring Al)", "isotope": "63Cu", "quadrupole_coupling_size_MHz": 3.42, "highest_NQR_line_MHz": 1.71}, "Cu2": {"Vzz_1e21_V_per_m2": 1.37, "asymmetry": 0.03, "Vzz_axis": "at right angles to c", "isotope": "63Cu", "quadrupole_coupling_size_MHz": 7.3, "highest_NQR_line_MHz": 3.65}, "Zn": {"Vzz_1e21_V_per_m2": 0.76, "asymmetry": 0.0, "isotope": "67Zn", "quadrupole_coupling_size_MHz": 2.25, "highest_NQR_line_MHz": 0.676}, "Al": {"Vzz_1e21_V_per_m2": -0.43, "asymmetry": 0.0, "isotope": "27Al", "quadrupole_coupling_size_MHz": 1.51, "highest_NQR_line_MHz": 0.453}}}, "structure": {"cell": {"a": 4.185, "c": 11.304}, "sites": [["Cu", "2a", 0, 0, 0], ["Cu", "8g", 0, 0.5, 0.1236], ["Zn", "2b", 0, 0, 0.5], ["Al", "4e", 0, 0, 0.2465]], "relaxed_in": "r²SCAN", "starting_structure": "a calculated one from the Alexandria database"}, "ground_state": {"method": "r²SCAN", "program": "dft", "energy_above_hull_meV_per_atom": 36, "magnetic_order": "none"}, "notes_on_the_results": {"notes": ["At Cu1, a coarser mesh of k-points changes the gradient by 7%.", "By Löwdin's projections, Cu1's d orbitals hold 9.79 electrons, and dxy + dx²−y² − (dxz + dyz)/2 − dz² is +0.03, with z along the axis of Vzz; Cu2's d orbitals hold 9.76 electrons, and dxy + dx²−y² − (dxz + dyz)/2 − dz² is +0.01, with z along the axis of Vzz. These counts move charge from anions to cations, so they compare only between sites with like neighbours, and to about 0.03 electron. A positive imbalance makes Vzz more positive, but uneven p orbitals, which aren't counted, often outweigh it.", "At Zn and Al, a coarser mesh of k-points may change the gradient by up to a quarter, or by 0.04 × 10²¹ V/m² where it is small.", "The remaining notes are on the crystal's structure and ground state.", "Another structure of this formula, one from OQMD in space group I4_1/amd, lies 11 meV per atom below the crystal."]}, "run_times": {"this_property": ["r²SCAN single point with electric field gradients (8 atoms, 4,000 k-points): 11 s on 16 vCPUs (AMD EPYC).", "r²SCAN single point with electric field gradients (8 atoms, 1,944 k-points): 49 s on 4 vCPUs (Intel Xeon).", "r²SCAN single point (8 atoms, 864 k-points): 24 s on 4 vCPUs (Intel Xeon).", "Together these used 7.8 vCPU-minutes."]}}